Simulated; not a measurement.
{"formula": "CaO", "space_group": "Fm-3m", "property": "a first look at the phonon spectrum and its stability", "method": {"name": "harmonic phonons in a learned potential, starting from the crystal as relaxed in r²SCAN", "program": "the learned potential PET-MAD", "settings": {"potential": "PET-MAD"}, "run_in": "PET-MAD", "by_quantity": ["standard entropy: PET-MAD, harmonic, on a structure that the potential relaxed and DFT didn't, at 298 K", "heat capacity: PET-MAD, harmonic, at constant volume, on a structure that the potential relaxed and DFT didn't, at 298 K", "highest phonon at Γ without LO–TO splitting: PET-MAD, harmonic, on a structure that the potential relaxed and DFT didn't"], "in_general": "The potential, and not DFT, relaxes the crystal. Force constants come from moving each atom in a supercell. A potential has no electric fields or spins, so the LO–TO splitting is missing. In PET-MAD, 14 of 217 non-magnetic crystals known at room temperature have imaginary modes, and nine in ten of the stable ones' entropies lie within 8% of measured ones (CRC Handbook; Robie and Hemingway, 1995). The potential gives the forces, and no DFT is run. Our own scripts relax the crystal, and find the force constants and frequencies at the calculated wavevectors. phonopy interpolates, and the scripts sum over its modes."}, "notes": ["Harmonic phonons in the learned potential PET-MAD, which learned r²SCAN, from moving each atom in a supercell at least 16 Å across. The potential itself relaxed the crystal, to 13.81 Å³ per atom, and every value here is for that structure, which DFT didn't relax. The potential has no electric fields, so a polar insulator's LO–TO splitting is missing, and the top of its spectrum may be too low.", "Dispersion: every mode's frequency in cm⁻¹ along three lines from Γ, in the reciprocal axes of the conventional cell, up to the wave that doubles the primitive cell. A point with * is interpolated."], "values": {"has_no_imaginary_phonon_by_a_learned_potential": true, "lowest_optical_phonon_at_Γ_(negative_if_imaginary)_by_a_learned_potential_in_cm⁻¹": 281, "highest_phonon_at_Γ_without_the_LO_shift_by_a_learned_potential_in_cm⁻¹": 281, "lowest_phonon_among_the_waves_that_double_the_cell_(negative_if_imaginary)_by_a_learned_potential_in_cm⁻¹": 180, "most_imaginary_phonon_(negative_or_0_if_there_is_none)_by_a_learned_potential_in_cm⁻¹": 0, "top_of_the_phonon_spectrum_by_a_learned_potential_in_cm⁻¹": 583, "mean_phonon_frequency_by_a_learned_potential_in_cm⁻¹": 289, "ratio_of_the_lowest_phonon_gap's_upper_edge_to_its_lower_(1_if_there_is_no_gap)_by_a_learned_potential": 1, "zero-point_energy_by_a_learned_potential_in_meV_per_atom": 53.7, "vibrational_entropy_at_298_K_by_a_learned_potential_in_J/(K·mol_of_atoms)": 20.3, "harmonic_heat_capacity_at_298_K_by_a_learned_potential_in_J/(K·mol_of_atoms)": 21.0}, "structure": {"cell": {"a": 4.795}, "sites": [["Ca", "4a", 0, 0, 0], ["O", "4b", 0.5, 0.5, 0.5]], "relaxed_in": "r²SCAN", "starting_structure": "a measured one from the Crystallography Open Database"}, "notes_on_the_results": {"notes": ["Stability: no mode is imaginary at the wavevectors that were calculated, and the interpolation finds none between them, though it can miss a weak instability to a uniform strain.", "At Γ the optical modes are at 281 (×3) cm⁻¹. The whole spectrum's top is 583 cm⁻¹.", "On the zone's boundary, where a wave doubles the cell, the lowest mode at each point is 180 cm⁻¹ at L and 197 cm⁻¹ at X. The softest has 100% of its kinetic energy on Ca, and moves the atoms mostly across the wavevector. Ca moves furthest.", "The spectrum has no gap wider than 6 cm⁻¹.", "The mean frequency is 289 cm⁻¹. By element it is 236 for Ca and 341 for O. At 298 K the root-mean-square displacement along one axis is 0.070 Å for Ca and 0.077 Å for O.", "The zero-point energy is 53.7 meV per atom, and the vibrational free energy, with it, is 28 meV per atom at 298 K, −63 at 600 K and −241 at 1000 K. At 298 K the entropy is 20.3 and the heat capacity at constant volume 21.0 J/(K·mol of atoms), which is 84% of 3R. These leave out anharmonicity, thermal expansion and any part of the electrons or spins.", "Along (ζ, 0, 0), ζ = 0: 0 (×3), 281 (×3); ζ = 1/4*: 96 (×2), 124, 297 (×2), 482; ζ = 1/2: 143 (×2), 233, 292 (×2), 508; ζ = 3/4*: 182 (×2), 288, 293 (×2), 421; ζ = 1: 197 (×2), 296, 299 (×2), 381.", "Along (ζ, ζ, 0), ζ = 0: as above; ζ = 1/4: 110, 115, 182, 289, 289, 570; ζ = 1/2: 176, 217, 292, 300, 313, 482; ζ = 3/4: 200, 266, 279, 300, 357, 375; ζ = 1: 197 (×2), 296, 299 (×2), 381.", "Along (ζ, ζ, ζ), ζ = 0: as above; ζ = 1/8*: 79 (×2), 116, 290 (×2), 473; ζ = 1/4*: 135 (×2), 211, 298 (×2), 580; ζ = 3/8*: 168 (×2), 299 (×2), 324, 513; ζ = 1/2: 180 (×2), 301 (×2), 368, 486."]}, "run_times": {"this_calculation": ["The learned potential PET-MAD, relaxation, and finite-displacement phonons in a supercell (256 atoms, 12 displacements): 24 s on 4 vCPUs (AMD EPYC).", "phonopy, phonon spectrum and thermal properties from given force constants (2 atoms): 1 s on 4 vCPUs (Intel Xeon).", "phonopy, phonon dispersion from given force constants (2 atoms): 1 s on 4 vCPUs (Intel Xeon).", "Together these used 1.7 vCPU-minutes."]}}